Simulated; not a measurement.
{"title": "The residual resistivity of Ru (hcp) with Ti on sites of Ru, 3.1 for each 100 of all its sites", "composition, at.%": {"Ru": 96.9, "Ti": 3.1}, "the perfect crystal": "Ru (hcp), P6_3/mmc (194)", "series": ["The residual resistivity of Ru (hcp) with Ti on sites of Ru", "The residual resistivity of Ru (hcp) with defects, about 3 for each 100 of all the crystal's sites", "The residual resistivity of metals with Ti on sites of the host, about 3 for each 100 of all the crystal's sites"], "method": "The Kubo–Greenwood formula, summed by our own script on the levels and velocities of plane-wave PAW DFT in VASP 6.6.1, in r²SCAN, PBEsol and LDA, all on structures that PBEsol relaxed at 400 eV on 2×2×2 k-points. Each method has one self-consistent run on each cell, on 8 other inequivalent k-points, at 400 eV, with a Gaussian smearing of 0.1 eV and the PBE PAW datasets Ti_pv and Ru. The runs have no spin, and no moments were tried. A periodic cell conducts perfectly by itself, so each one's conductivity, as a mean over directions, was summed with an added scattering rate η of 0.1 to 0.5 eV (a Lorentzian's half width), and fitted to 1/(ρ + aη) + cη. The result is the cells' mean ρ, and the extrapolation is our own. The atoms are at rest, so it leaves out phonons, as well as grain boundaries, surfaces, spin–orbit coupling and localisation beyond the cell.", "structures found by": "Three supercells of different shapes each had 192 Ru sites. In each, 6 random Ru atoms were replaced by Ti. Each cell was shaken and relaxed on the learned potential PET-MAD, and PBEsol then relaxed its atoms and its cell. The disorder is frozen in, and wasn't annealed. We didn't calculate whether the crystal would hold so much, or would hold it in this form, so a real film may instead have other defects, clusters or a second phase.", "our tests": "We compared about 680 of our results with about 3 defects for each 100 sites, in PBEsol, with the dilute limit by another method and program, which they needn't match exactly. In hosts with ample carriers, about 530 defects with no spin gave a median of 0.99 times that limit, with four fifths between 0.78 and 1.22 times, and all between 0.3 and 2.5. Another 70 weak scatterers, whose limit is under 5 µΩ·cm, gave 0.8 to 2.3 times, and 34 that were run with spin 0.2 to 1.9. In semimetals and other hosts with few carriers, 46 gave 0.1 to 3.3 times. That leaves out the cases that we call unresolved and ten whose guests lay in another place, and no larger amount was compared. The functionals share these errors, so their spread is no bound on them.", "lab check": "This method narrowly passed its lab check on crystals. r²SCAN (or PBEsol, for three with moments) was off by a factor of 1.32 on average, where our limit for passing is 1.35, against the measured residual resistivities of 21 crystals with 2 to 26% of vacancies or solutes. It gave 0.6 to 1.3 times the measured value, but 3.5 times for one nitride whose perfect crystal is unstable. It put in the right order all ten pairs that differ only in amount, and whose measured values differ by over 20%. None had interstitials or exchanged atoms, and none was of NiAl, TiN, Ru, Mo, Rh or Ir.", "results": {"r²SCAN": {"the residual resistivity, in µΩ·cm": 11.4, "the same from each cell alone, µΩ·cm": [12.3, 11.5, 10.4], "the same from η of 0.2 to 0.6 eV, µΩ·cm": 12.5, "the same for the perfect crystal, which should give zero, µΩ·cm": 0.3, "states at the Fermi level, per eV and atom": 0.76, "the perfect crystal's states there": 0.83}, "PBEsol": {"the residual resistivity, in µΩ·cm": 11.2, "the same from each cell alone, µΩ·cm": [11.9, 11.4, 10.2], "the same from η of 0.2 to 0.6 eV, µΩ·cm": 12.3, "the same for the perfect crystal, which should give zero, µΩ·cm": 0.3, "states at the Fermi level, per eV and atom": 0.79, "the perfect crystal's states there": 0.85}, "LDA": {"the residual resistivity, in µΩ·cm": 11.0, "the same from each cell alone, µΩ·cm": [11.9, 11.1, 10.1], "the same from η of 0.2 to 0.6 eV, µΩ·cm": 12.1, "the same for the perfect crystal, which should give zero, µΩ·cm": 0.3, "states at the Fermi level, per eV and atom": 0.79, "the perfect crystal's states there": 0.86}}, "the methods' range, as % of their mean": 4, "the resistivity over the number of defects for each 100 of all the sites, µΩ·cm": {"r²SCAN": 3.6, "PBEsol": 3.6, "LDA": 3.5}, "each element's rough share of the states at the Fermi level within the atoms' spheres, in r²SCAN, %": {"Ru": 98, "Ti": 2}, "the relaxed cells, in PBEsol": {"density, g/cm³": 12.4, "the perfect crystal's density, g/cm³": 12.7, "swelling over the perfect crystal with as many sites, % by volume (unsure by 0.5 points or more)": 0.4, "the largest principal strain of any cell against the perfect crystal, at equal volumes, % (unsure by up to 2 points)": 0.1, "rms move of the atoms from their sites, Å": 0.02, "shortest and typical distance from an atom of the first element to the nearest of the second, Å": {"Ti–Ti": [2.75, 3.71], "Ti–Ru": [2.57, 2.64], "Ru–Ru": [2.57, 2.61]}}, "the first cell": {"vectors, Å": [[5.376, -9.313, -8.497], [10.752, 0.0, 8.496], [-5.375, -9.311, 8.495]], "atoms, Å": [["Ti", 0.0, -7.77, 1.06], ["Ti", 6.73, -8.51, -0.99], ["Ti", 6.72, -10.13, -3.26], ["Ti", 5.39, -1.56, 3.19], ["Ti", 8.05, -3.1, 5.3], ["Ti", 1.34, -3.88, -1.06], ["Ru", 1.35, -14.74, 1.07], ["Ru", 2.69, -15.51, 3.17], ["Ru", 0.01, -12.42, 1.06], ["Ru", 1.35, -13.2, 3.18], ["Ru", 0.0, -12.41, 5.3], ["Ru", 1.35, -13.19, 7.42], ["Ru", -1.34, -10.09, 5.31], ["Ru", 0.0, -10.86, 7.45], ["Ru", -2.69, -7.74, 5.31], ["Ru", -1.34, -8.53, 7.43], ["Ru", 2.7, -17.07, 1.04], ["Ru", 4.03, -17.84, 3.19], ["Ru", 4.03, -14.74, 5.3], ["Ru", 5.38, -15.52, 7.43], ["Ru", 2.69, -12.42, 1.06], ["Ru", 4.03, -13.19, 3.19], ["Ru", 2.69, -12.42, 5.32], ["Ru", 4.03, -13.19, 7.43], ["Ru", 1.35, -10.11, 1.06], ["Ru", 2.69, -10.87, 3.19], ["Ru", 1.34, -10.09, 5.32], ["Ru", 2.7, -10.87, 7.43], ["Ru", 1.35, -10.08, 9.53], ["Ru", 2.72, -10.86, 11.65], ["Ru", 1.35, -8.54, 3.2], ["Ru", 0.0, -7.77, 5.3], ["Ru", 1.34, -8.53, 7.42], ["Ru", 0.0, -7.76, 9.55], ["Ru", 1.35, -8.51, 11.68], ["Ru", -1.35, -5.43, 5.32], ["Ru", 0.0, -6.21, 7.44], ["Ru", 4.03, -14.74, 1.06], ["Ru", 5.38, -15.52, 3.19], ["Ru", 2.69, -12.42, -3.19], ["Ru", 4.03, -13.19, -1.06], ["Ru", 6.73, -14.74, 5.31], ["Ru", 8.07, -15.52, 7.43], ["Ru", 5.38, -12.42, 1.07], ["Ru", 6.72, -13.19, 3.18], ["Ru", 5.38, -12.42, 5.31], ["Ru", 6.72, -13.19, 7.44], ["Ru", 5.38, -12.41, 9.54], ["Ru", 6.73, -13.19, 11.69], ["Ru", 4.02, -10.08, -3.18], ["Ru", 5.36, -10.87, -1.04], ["Ru", 4.04, -10.09, 1.06], ["Ru", 5.37, -10.87, 3.2], ["Ru", 4.04, -10.09, 5.31], ["Ru", 5.38, -10.87, 7.44], ["Ru", 4.04, -10.09, 9.54], ["Ru", 5.37, -10.86, 11.68], ["Ru", 2.69, -7.76, -3.2], ["Ru", 4.02, -8.55, -1.07], ["Ru", 2.7, -7.76, 1.07], ["Ru", 4.03, -8.55, 3.2], ["Ru", 2.69, -7.76, 5.32], ["Ru", 4.03, -8.54, 7.44], ["Ru", 2.69, -7.75, 9.55], ["Ru", 4.03, -8.53, 11.68], ["Ru", 8.07, -17.07, 5.31], ["Ru", 9.41, -17.85, 7.44], ["Ru", 1.36, -5.43, 1.09], ["Ru", 2.69, -6.22, 3.19], ["Ru", 1.35, -5.43, 5.32], ["Ru", 2.69, -6.21, 7.43], ["Ru", 6.72, -14.74, 1.06], ["Ru", 8.07, -15.52, 3.19], ["Ru", 0.0, -3.1, 1.08], ["Ru", 1.35, -3.87, 3.18], ["Ru", 5.37, -12.44, -3.18], ["Ru", 6.72, -13.18, -1.07], ["Ru", 9.4, -14.74, 9.56], ["Ru", 0.0, -15.51, 3.17], ["Ru", 8.07, -12.42, 5.31], ["Ru", 9.41, -13.19, 7.43], ["Ru", 8.07, -12.41, 9.55], ["Ru", -1.34, -13.19, 3.17], ["Ru", 6.72, -10.1, 1.08], ["Ru", 8.07, -10.87, 3.2], ["Ru", 6.72, -10.1, 5.31], ["Ru", 8.07, -10.86, 7.43], ["Ru", 6.72, -10.09, 9.57], ["Ru", 8.06, -10.86, 11.67], ["Ru", 6.72, -10.09, 13.82], ["Ru", -2.69, -10.85, 7.42], ["Ru", 5.37, -7.76, -3.21], ["Ru", 5.36, -7.76, 1.09], ["Ru", 6.72, -8.54, 3.17], ["Ru", 5.37, -7.76, 5.31], ["Ru", 6.71, -8.54, 7.42], ["Ru", 5.38, -7.76, 9.56], ["Ru", 6.72, -8.53, 11.68], ["Ru", 5.37, -7.76, 13.8], ["Ru", -4.03, -8.53, 7.44], ["Ru", 4.03, -5.43, -3.19], ["Ru", 5.37, -6.19, -1.07], ["Ru", 4.02, -5.43, 1.06], ["Ru", 5.38, -6.2, 3.2], ["Ru", 4.03, -5.43, 5.31], ["Ru", 5.37, -6.21, 7.44], ["Ru", 4.03, -5.43, 9.56], ["Ru", 5.38, -6.21, 11.69], ["Ru", 9.41, -14.74, 5.31], ["Ru", 10.75, -15.51, 7.43], ["Ru", -2.68, -12.42, 5.29], ["Ru", 4.04, -3.89, -1.08], ["Ru", 2.69, -3.11, 1.07], ["Ru", 4.02, -3.9, 3.19], ["Ru", 2.7, -3.12, 5.3], ["Ru", 4.03, -3.88, 7.46], ["Ru", 8.06, -12.42, 1.07], ["Ru", 9.41, -13.2, 3.19], ["Ru", 1.34, -0.78, 1.07], ["Ru", 2.68, -1.56, 3.16], ["Ru", 8.08, -10.88, -1.03], ["Ru", -0.01, -17.07, 1.05], ["Ru", 6.72, -8.53, -5.33], ["Ru", 10.75, -12.42, 5.31], ["Ru", 1.34, -13.2, -1.06], ["Ru", 9.41, -10.08, 1.06], ["Ru", 10.75, -10.86, 3.18], ["Ru", 9.41, -10.1, 5.3], ["Ru", 10.75, -10.86, 7.44], ["Ru", 9.41, -10.1, 9.56], ["Ru", 0.0, -10.86, 3.19], ["Ru", 8.07, -7.75, -3.2], ["Ru", 9.43, -8.54, -1.05], ["Ru", 8.07, -7.75, 1.09], ["Ru", 9.41, -8.54, 3.2], ["Ru", 8.06, -7.76, 5.3], ["Ru", 9.41, -8.54, 7.42], ["Ru", 8.05, -7.75, 9.56], ["Ru", -1.35, -8.54, 3.2], ["Ru", 1.35, -14.76, 5.31], ["Ru", 8.07, -6.19, -1.06], ["Ru", 6.73, -5.44, 1.04], ["Ru", 8.06, -6.2, 3.21], ["Ru", 6.72, -5.45, 5.31], ["Ru", 8.07, -6.21, 7.44], ["Ru", 6.72, -5.44, 9.57], ["Ru", 8.07, -6.21, 11.67], ["Ru", 12.1, -14.75, 5.31], ["Ru", 2.69, -15.51, -1.07], ["Ru", 5.38, -3.1, 1.04], ["Ru", 6.73, -3.91, 3.16], ["Ru", 5.35, -3.11, 5.34], ["Ru", 6.72, -3.89, 7.46], ["Ru", 10.74, -12.41, 1.07], ["Ru", 12.1, -13.19, 3.19], ["Ru", -1.34, -10.08, 9.53], ["Ru", 9.42, -10.07, -3.16], ["Ru", 10.76, -10.87, -1.08], ["Ru", 12.09, -10.1, 5.31], ["Ru", 2.69, -10.87, -1.06], ["Ru", 10.75, -7.76, 1.07], ["Ru", 12.1, -8.54, 3.19], ["Ru", 10.75, -7.76, 5.33], ["Ru", 1.35, -8.54, -1.08], ["Ru", 9.41, -5.43, 1.06], ["Ru", 10.75, -6.21, 3.17], ["Ru", 9.41, -5.44, 5.31], ["Ru", 10.73, -6.21, 7.41], ["Ru", 9.39, -5.43, 9.56], ["Ru", -0.01, -6.21, 3.22], ["Ru", 2.68, -12.41, 9.58], ["Ru", 9.41, -3.89, 3.15], ["Ru", 9.39, -3.89, 7.45], ["Ru", 8.06, -3.1, 9.54], ["Ru", -1.35, -3.89, 3.2], ["Ru", 6.71, -0.75, 5.34], ["Ru", 8.07, -1.55, 7.46], ["Ru", 12.09, -10.09, 1.07], ["Ru", 13.44, -10.87, 3.19], ["Ru", 5.37, -17.08, 5.3], ["Ru", 12.09, -8.52, -1.05], ["Ru", 13.44, -7.76, 1.06], ["Ru", 4.04, -8.54, -5.31], ["Ru", 6.73, -14.74, 9.55], ["Ru", 13.45, -6.21, 3.18], ["Ru", 12.1, -5.44, 5.27], ["Ru", 2.7, -6.22, -1.06], ["Ru", 10.77, -3.09, 5.28], ["Ru", 4.05, -10.07, 13.8], ["Ru", 10.74, -1.53, 7.43], ["Ru", 14.78, -10.08, 1.06], ["Ru", 5.36, -10.86, -5.33]]}, "run_times": ["relaxations with the learned potential PET-MAD, and not DFT, 4 runs (192 atoms): 22 to 36 s each on 4 vCPUs (AMD EPYC).", "PBEsol relaxation, in VASP, 4 runs (192 atoms): 1,174 to 2,011 s each on 32 vCPUs (AMD EPYC, Intel Xeon).", "r²SCAN single point with optical matrix elements, in VASP, 6 runs (192 atoms): 1,785 to 5,053 s each on 32 vCPUs (AMD EPYC, Intel Xeon).", "PBEsol single point with optical matrix elements, in VASP, 6 runs (192 atoms): 1,512 to 3,413 s each on 32 vCPUs (AMD EPYC, Intel Xeon).", "LDA single point with optical matrix elements, in VASP, 6 runs (192 atoms): 1,938 to 3,692 s each on 32 vCPUs (AMD EPYC, Intel Xeon)."]}